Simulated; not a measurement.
{"formula": "BaNiAl6", "space_group": "P4/mmm", "property": "relaxed structure and formation energy", "method": {"name": "r²SCAN", "program": "dft", "known_error": "On alloys and other crystals with few anions or none in our tests, it missed measured formation enthalpies by 0.05 eV per atom and volumes by 1.5% on average. Its competing phases and elements may have used any of our builds. Put on one zero, their energies agreed within 0.13 meV per atom in nine of ten, but about one magnetic run in fifty ended in another state."}, "notes": ["A learned potential took the relaxation's first steps, and DFT finished it. No distortion of lower symmetry was looked for, except any that an order of spins or orbitals brings, so the crystal may be unstable against one.", "The hull is built from a list of measured and predicted phases of these elements, in the same method. Most of those were relaxed by a learned potential and then loosely by DFT, which in a few left the potential's cell as it was.", "In our tests the cohesive energies of 22 transition metals missed by 0.4 eV per atom on average, and a compound carries its elements' errors in proportion.", "The states at the Fermi level are averaged over about 0.1 eV.", "A label such as Al1 counts that element's sites, in the structure's order.", "The formation energy is relative to bcc Ba, ferromagnetic fcc Ni and fcc Al.", "Our list of phases has no other structure of this formula, so none was compared."], "structure": {"cell": {"a": 4.326, "c": 8.47}, "sites": [["Ba", "1a", 0, 0, 0], ["Ni", "1b", 0, 0, 0.5], ["Al", "2h", 0.5, 0.5, 0.1579], ["Al", "4i", 0, 0.5, 0.3454]], "relaxed_in": "r²SCAN", "before_relaxation": {"source": "a calculated one from the Alexandria database", "space_group": "P4/mmm", "cell": {"a": 4.351, "c": 8.479}, "sites": [["Ba", "1a", 0, 0, 0], ["Ni", "1b", 0, 0, 0.5], ["Al", "2h", 0.5, 0.5, 0.1566], ["Al", "4i", 0, 0.5, 0.3447]]}}, "values": {"formation_energy_eV_per_atom": -0.313, "energy_above_hull_meV_per_atom": 68, "cohesive_energy_eV_per_atom": 3.84, "band_gap_eV": 0.0, "states_at_fermi_level_per_eV_per_atom": 0.26, "unenhanced_sommerfeld_coefficient_mJ_per_K2_per_mol_of_atoms": 0.62, "density_g_per_cm3": 3.75, "volume_Å3_per_atom": 19.81, "magnetic_order": "none", "dimensions_of_bonding": 3, "is_polar": false, "nearest_neighbours_Å": {"Ni–Al": 2.53, "Al–Al": 2.62, "Ba–Al": 3.34}, "neighbours": {"Ba": "16 Al (8 at 3.34 and 8 at 3.64 Å)", "Ni": "8 Al at 2.53 Å [cube]", "Al1": "5 Al at 2.68 Å and 4 Ba at 3.34 Å", "Al2": "2 Ni at 2.53 Å, 7 Al (1 at 2.62, 2 at 2.68 and 4 at 3.06 Å) and 2 Ba at 3.64 Å"}, "lowest_mixture_of_other_formulas": [{"formula": "BaAl4", "space_group": "I4/mmm", "share_of_atoms": 0.469, "formation_energy_eV_per_atom": -0.28, "structure_is_from": "the Materials Project"}, {"formula": "BaNi2Al9", "space_group": "P6/mmm", "share_of_atoms": 0.375, "formation_energy_eV_per_atom": -0.399, "structure_is_from": "the Materials Project"}, {"formula": "Ni2Al3", "space_group": "P-3m1", "share_of_atoms": 0.156, "formation_energy_eV_per_atom": -0.64, "structure_is_from": "the Materials Project"}], "energy_above_that_mixture_meV_per_atom": 68}, "notes_on_the_results": {"notes": ["No moments survive from a start with parallel spins."]}, "run_times": {"relaxation_and_ground_state": ["The learned potential PET-OMat, first guess at the structure, which DFT may not use (8 atoms): 11 s on 4 vCPUs (AMD EPYC).", "r²SCAN single point, 4 runs (8 atoms): from 6 s (192 k-points, light settings) to 11 s (64 k-points, spin-polarised) on 4 vCPUs (AMD EPYC), summing to 34 s.", "r²SCAN relaxation (8 atoms, 216 k-points, 5 steps): 14 s on 4 vCPUs (AMD EPYC).", "r²SCAN single point with band energies (8 atoms, 294 k-points, bands at 148 k-points): 12 s on 4 vCPUs (AMD EPYC).", "Together these used 4.7 vCPU-minutes."]}}